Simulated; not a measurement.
{"formula": "Ta2Nb5V", "space_group": "I4/mmm", "property": "orbital make-up of the electronic states", "method": {"name": "r²SCAN, with Löwdin's projections of the states", "program": "our DFT code", "known_error": "In our tests on 61 crystals, our DFT code and VASP agreed within 0.05 eV on a centre and 1 point on a share nine times in ten, but another choice of orbitals often changes a share by 10 to 60% of itself, and typically moves a centre by 0.1 eV, or by 0.3 for an early metal's d and 0.7 for a metal's p."}, "notes": ["Our DFT code projects the states on free atoms' orbitals, made orthogonal by Löwdin's method, and our own script averages over energy, so counts and shares are approximate.", "A shell's centre is the mean energy of the middle 80% of its filled states, over all its element's atoms, and its marks are the means around their 10% and 90% points. Its count includes its share of the bonds, so a formally empty shell has one too.", "Energies are from the Fermi level, and states are counted down to −17 eV. A shell may have gaps between its marks, so its centre is a mean and needn't be a level. Weight in a distant band can pull a mark far out, and the centre too.", "Densities of states are of both spins, and are converged to about 5%, except beside narrow peaks and in dips. Those at the Fermi level are averaged over about 0.1 eV, so beside a steep edge they take in its tail.", "The rest of the states lies in shells that aren't named, such as most elements' outer s, or in no orbital, as between the atoms. Most metals' empty p shells aren't projected on, so their neighbours' counts and shares take in part of that weight.", "These states are calculated without spin–orbit coupling, which would split Ta 5d.", "The remaining notes are on the crystal's structure and ground state.", "r²SCAN can give a metal moments that are too large, or that the real one lacks, and can choose the wrong order."], "structure": {"cell": {"a": 4.631, "c": 13.145}, "sites": [["Ta", "4e", 0, 0, 0.2503], ["Nb", "2a", 0, 0, 0], ["Nb", "8g", 0, 0.5, 0.1227], ["V", "2b", 0, 0, 0.5]], "relaxed_in": "r²SCAN", "starting_structure": "a calculated one from the Alexandria database"}, "values": {"filled_shells": {"Ta 5d": {"electrons_per_atom": 3.9, "centre_eV": -1.73, "lower_mark_eV": -3.5, "upper_mark_eV": -0.3}, "Nb 4d": {"electrons_per_atom": 4.3, "centre_eV": -1.73, "lower_mark_eV": -3.5, "upper_mark_eV": -0.4}, "V 3d": {"electrons_per_atom": 3.8, "centre_eV": -1.38, "lower_mark_eV": -2.9, "upper_mark_eV": -0.3}}, "states_at_the_fermi_level_per_eV_per_atom": 1.26, "mean_states_per_eV_per_atom_in_ranges_from_the_fermi_level": {"−1.5 to 0 eV": 1.45, "−0.3 to 0 eV": 1.35, "0 to 0.3 eV": 1.12, "0 to 1.5 eV": 0.68}, "shares_at_the_fermi_level_percent": {"Nb 4d": 51, "Ta 5d": 22, "V 3d": 11, "the rest": 16}, "states_at_the_fermi_level_per_eV_per_atom_of_its_element": {"Ta 5d": 1.09, "Nb 4d": 1.03, "V 3d": 1.14}}, "ground_state": {"method": "r²SCAN", "program": "our DFT code", "energy_above_hull_meV_per_atom": 49, "magnetic_order": "antiferromagnetic"}, "notes_on_the_results": {"notes": ["Within 1.5 eV of the Fermi level the density of states, per eV and atom and averaged over about 0.1 eV, is highest (1.68) at −1.35 eV. It stays above half of that from −1.83 to +0.47 eV, which reaches beyond those 1.5 eV. Within 1.5 eV of the Fermi level it is lowest (0.44) at +1.25 eV."]}, "run_times": {"this_property": ["Our DFT code, r²SCAN single point with density of states (16 atoms, 256 k-points, 1,800-point k-mesh for the density of states, spin-polarised): 4.5 min on 16 vCPUs (AMD EPYC)."]}}